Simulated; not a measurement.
{"formula": "Mg3PdPt2", "space_group": "P4/mmm", "property": "Bader charges", "method": {"name": "r²SCAN, with Bader's analysis of the density", "program": "our DFT code", "known_error": "In our tests on over 100 crystals, our DFT code's and VASP's mean charges of an element differed by 0.01 e in the median, and by about 0.3 e at most, in perchlorates, where our DFT code's match a calculation with all the electrons."}, "notes": ["A Bader charge is not an oxidation state: in a salt it's usually smaller, and in an alloy it also counts how the atoms share the space.", "Our own script averages the atoms' charges, and gives any maximum of the density on a bond between two like atoms of a non-metal or metalloid to those atoms.", "Electrons between the atoms, as in an electride, count as an atom's unless the density has a maximum there.", "The values leave out spin–orbit coupling."], "structure": {"cell": {"a": 2.995, "c": 10.375}, "sites": [["Mg", "1a", 0, 0, 0], ["Mg", "2g", 0, 0, 0.3322], ["Pd", "1d", 0.5, 0.5, 0.5], ["Pt", "2h", 0.5, 0.5, 0.1674]], "relaxed_in": "r²SCAN", "starting_structure": "a calculated one from the Alexandria database"}, "values": {"mean_charges_e": {"Mg": 1.61, "Pd": -1.46, "Pt": -1.68}, "mean_basin_volumes_Å3": {"Mg": 5.2, "Pd": 24.9, "Pt": 26.2}}, "ground_state": {"method": "r²SCAN", "program": "our DFT code", "energy_above_hull_meV_per_atom": 6, "magnetic_order": "none"}, "run_times": {"this_property": ["Our DFT code, r²SCAN single point with Bader charges (6 atoms, 972 k-points): 14 s on 4 vCPUs (AMD EPYC)."]}}